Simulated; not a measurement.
{"formula": "Ti4CSb2N", "space_group": "P-3m1", "property": "optical response and colour of a metal", "method": {"name": "r²SCAN", "program": "dft", "known_error": "In our tests on 21 metals, its reflectance near 633 nm missed the measured one by 4 percentage points in the median, but by 19 to 28 in copper, TiN and AuAl₂, and in an earlier test by 38 in VN."}, "notes": ["The spectrum is that of independent particles, without local fields or spin–orbit coupling. The free electrons' damping isn't calculated, but taken as 0.1 eV. The transitions between bands are smeared by 0.1 eV, and their lifetimes, which would smooth peaks and dips, are left out.", "A reflectance is a flat surface's at normal incidence, and the colour is that of its mirror reflection in daylight. They and ε are means over polarisations. The film is free-standing and has that mean ε, and the sunlight is AM1.5G. The sphere is far smaller than the wavelength, and a value for a range is a mean over photon energy. The dip is the lowest clear local minimum from 390 to 750 nm, and its place is only rough.", "The lowest plasmon is taken as the first energy at which ε₁ rises through zero with an ε₂ under 2, or under 5 if that zero is sharp. The strongest peak of energy loss can lie far higher. Over 8 eV ε₁ often grazes zero, so the plasmon can be many eV wide, and another zero could have counted. Its energy hasn't been tested against measurement."], "structure": {"cell": {"a": 3.25, "c": 12.858}, "sites": [["Ti", "2d", "1/3", "2/3", 0.0842], ["Ti", "2d", "1/3", "2/3", 0.4218], ["C", "1a", 0, 0, 0], ["Sb", "2d", "1/3", "2/3", 0.7463], ["N", "1b", 0, 0, 0.5]], "relaxed_in": "r²SCAN", "starting_structure": "a calculated one from the Open Quantum Materials Database"}, "values": {"unscreened_plasma_energy_of_free_electrons_eV": 4.41, "least_unscreened_plasma_energy_over_polarisations_eV": 3.37, "polarisation_of_plasmon_and_onset": "across c", "lowest_plasmon_eV": 16.73, "interband_onset_eV": null, "reflectance_percent": {"450 nm": 47, "550 nm": 49, "633 nm": 57, "650 nm": 57}, "permittivity_at_633_nm": {"ε1": -3.6, "ε2": 19}, "dip_in_reflectance": {"wavelength_nm": 400, "reflectance_percent": 40}, "interband_ε2": {"0.5 eV": 53, "0.75 eV": 37, "1 eV": 42, "1.25 eV": 30, "1.5 eV": 25, "2 eV": 18, "3 eV": 11, "5 eV": 12}, "plasmonic_quality_−ε1/ε2_at_633_nm": 0.19, "colour_CIELAB": {"L*": 76, "a*": 4, "b*": 5, "C*": 7}, "sunlight_absorbed_by_an_opaque_piece_percent": 42, "daylight_through_a_10_nm_film_percent": 29, "width_of_hyperbolic_range_eV": 0.0, "absorption_of_a_small_sphere_in_water_um2_per_um3": {"400 to 700 nm": 17, "700 to 1350 nm": 5.1}, "mean_interband_ε2_from_800_to_2500_nm": 36}, "ground_state": {"method": "r²SCAN", "program": "dft", "energy_above_hull_meV_per_atom": 74, "magnetic_order": "none"}, "notes_on_the_results": {"notes": ["The free electrons' plasma energy is 4.41 eV (4.9 across c and 3.4 along c). The plasmon is given for light polarised across c, where the crystal conducts best. That polarisation's ε₁ first rises through zero at 2.33 eV, but with an ε₂ of 13 that is too damped to count as a plasmon. The lowest zero that is sharp, or has little loss, is the plasmon at 16.73 eV.", "For light polarised across c, the ε₂ of the transitions between bands is already over 1 at 0.3 eV, the lowest energy that is looked at, so no onset is given. A clear window, in which it stays under 1 just above the plasmon, is looked for only where the plasmon lies under 5 eV.", "Between 0.5 and 5 eV, a small sphere of it in water absorbs with its most prominent peak at 2.80 eV, where its cross-section for each volume is 24 μm² per μm³ and ε is −0.67 + 7.1i for the polarisation that absorbs most. By 5 eV that cross-section has risen further, to 45. The sphere's plasmon needs ε₁ near −3.5 and a small ε₂.", "From 4.18 eV to 5.00 eV, ε₁ is negative for one polarisation and positive for another, and that is the widest of several such stretches. But to count as hyperbolic it has to be larger in size than ε₂ in both, and no such range is 0.05 eV wide. Within that stretch it comes nearest at 4.36 eV, where ε is −2.8 + 13i across c and 6.0 + 9.8i along c."]}, "run_times": {"this_property": ["r²SCAN single point with independent-particle optics (8 atoms, 676 k-points, 102 bands, k·p interpolation between the k-points): 78 s on 4 vCPUs (AMD EPYC)."]}}